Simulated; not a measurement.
{"formula": "Na3MoH8", "space_group": "I-42m", "property": "band gap", "method": {"name": "HSE06, without phonons or spin–orbit coupling", "program": "dft", "known_error": "In our one test on a magnet of a 4d or 5d metal HSE06's gap was about 2 eV wider than the measured one, and in 44 magnetic insulators of 3d metals it missed by 0.7 eV on average."}, "notes": ["Whether the gap is direct is judged in the zone of the magnetic cell, which is twice as large as the crystal's primitive cell and folds its bands.", "Excitations within a partly filled d shell can absorb light far below this gap.", "An atomic sphere holds only a third to three quarters of a 4d or 5d ion's spin.", "The remaining notes are on the crystal's structure and ground state.", "r²SCAN can choose the wrong magnetic order, or give one to a crystal that really has none."], "values": {"band_gap_eV": 2.98, "gap_type": "indirect", "least_direct_gap_eV": 3.15, "sizes_of_the_largest_moments_within_atomic_spheres_μB": {"Mo": 0.38}}, "structure": {"cell": {"a": 5.554, "c": 8.073}, "sites": [["Na", "2a", 0, 0, 0], ["Na", "4d", 0, 0.5, 0.25], ["Mo", "2b", 0, 0, 0.5], ["H", "8i", 0.122, 0.122, 0.3201], ["H", "8i", 0.2197, 0.2197, 0.5589]], "relaxed_in": "r²SCAN", "starting_structure": "a calculated one from the Alexandria database"}, "ground_state": {"method": "r²SCAN", "program": "dft", "energy_above_hull_meV_per_atom": 0, "band_gap_eV": 1.93, "magnetic_order": "antiferromagnetic"}, "run_times": {"this_property": ["HSE06 single point with band energies (24 atoms, 32 k-points, bands at 1 k-point, spin-polarised): 19 s on 16 vCPUs (AMD EPYC)."]}}